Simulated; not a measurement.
{"formula": "Sn(OH)Cl", "space_group": "C2/m", "property": "Bader charges", "method": {"name": "r²SCAN+rVV10, with Bader's analysis of the density", "program": "our DFT code", "known_error": "In our tests on over 100 crystals, our DFT code's and VASP's mean charges of an element differed by 0.01 e in the median, and by about 0.3 e at most, in perchlorates, where our DFT code's match a calculation with all the electrons."}, "notes": ["A Bader charge is not an oxidation state: in a salt it's usually smaller, and in an alloy it also counts how the atoms share the space.", "Our own script averages the atoms' charges, and gives any maximum of the density on a bond between two like atoms of a non-metal or metalloid to those atoms.", "The values leave out spin–orbit coupling.", "The remaining notes are on the crystal's structure and ground state.", "The gap in r²SCAN+rVV10 is typically 20 to 30% too narrow, by our tests."], "values": {"mean_charges_e": {"Sn": 1.42, "O": -1.28, "H": 0.6, "Cl": -0.74}, "mean_basin_volumes_Å3": {"Sn": 22.3, "O": 13.9, "H": 2.4, "Cl": 29.8}}, "structure": {"cell": {"a": 10.932, "b": 3.823, "c": 7.423, "beta": 118.23}, "sites": [["Sn", "4i", 0.1576, 0, 0.2552], ["O", "4i", 0.2029, 0, 0.5774], ["H", "4i", 0.1243, 0, 0.6045], ["Cl", "4i", 0.4556, 0, 0.2316]], "relaxed_in": "r²SCAN+rVV10", "starting_structure": "a calculated one, made by putting other elements into a structure from the Materials Project or the Crystallography Open Database and relaxing it with the learned potential PET-OMat"}, "ground_state": {"method": "r²SCAN+rVV10", "program": "our DFT code", "energy_above_hull_meV_per_atom": 23, "magnetic_order": "none"}, "run_times": {"this_property": ["Our DFT code, r²SCAN+rVV10 single point with Bader charges (8 atoms, 288 k-points): 21 s on 4 vCPUs (Intel Xeon)."]}}